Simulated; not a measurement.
{"formula": "ScMg4Pd15", "space_group": "P4/mmm", "property": "optical response and colour of a metal", "method": {"name": "r²SCAN", "program": "dft", "known_error": "In our tests on 21 metals, its reflectance near 633 nm missed the measured one by 4 percentage points in the median, but by 19 to 28 in copper, TiN and AuAl₂, and in an earlier test by 38 in VN."}, "notes": ["The spectrum is that of independent particles, without local fields or spin–orbit coupling. The free electrons' damping isn't calculated, but taken as 0.1 eV. The transitions between bands are smeared by 0.1 eV, and their lifetimes, which would smooth peaks and dips, are left out.", "A reflectance is a flat surface's at normal incidence, and the colour is that of its mirror reflection in daylight. They and ε are means over polarisations. The film is free-standing and has that mean ε, and the sunlight is AM1.5G. The sphere is far smaller than the wavelength, and a value for a range is a mean over photon energy. The dip is the lowest clear local minimum from 390 to 750 nm, and its place is only rough.", "The lowest plasmon is taken as the first energy at which ε₁ rises through zero with an ε₂ under 2, or under 5 if that zero is sharp."], "values": {"unscreened_plasma_energy_of_free_electrons_eV": 4.86, "least_unscreened_plasma_energy_over_polarisations_eV": 4.49, "polarisation_of_plasmon_and_onset": "across c", "lowest_plasmon_eV": null, "interband_onset_eV": null, "reflectance_percent": {"450 nm": 62, "550 nm": 56, "633 nm": 53, "650 nm": 53}, "permittivity_at_633_nm": {"ε1": -0.69, "ε2": 18}, "dip_in_reflectance": {"wavelength_nm": 650, "reflectance_percent": 53}, "interband_ε2": {"0.5 eV": 67, "0.75 eV": 40, "1 eV": 24, "1.25 eV": 17, "1.5 eV": 17, "2 eV": 18, "3 eV": 10, "5 eV": 5.3}, "plasmonic_quality_−ε1/ε2_at_633_nm": 0.04, "colour_CIELAB": {"L*": 79, "a*": 0, "b*": -6, "C*": 6}, "sunlight_absorbed_by_an_opaque_piece_percent": 36, "daylight_through_a_10_nm_film_percent": 23, "width_of_hyperbolic_range_eV": 0.0, "absorption_of_a_small_sphere_in_water_um2_per_um3": {"400 to 700 nm": 16, "700 to 1350 nm": 6.4}, "mean_interband_ε2_from_800_to_2500_nm": 29}, "structure": {"cell": {"a": 3.949, "c": 19.638}, "sites": [["Sc", "1a", 0, 0, 0], ["Mg", "2g", 0, 0, 0.202], ["Mg", "2g", 0, 0, 0.4003], ["Pd", "1c", 0.5, 0.5, 0], ["Pd", "2e", 0, 0.5, 0.5], ["Pd", "2h", 0.5, 0.5, 0.2014], ["Pd", "2h", 0.5, 0.5, 0.401], ["Pd", "4i", 0, 0.5, 0.1015], ["Pd", "4i", 0, 0.5, 0.3012]], "relaxed_in": "r²SCAN", "starting_structure": "a calculated one from the Alexandria database"}, "ground_state": {"method": "r²SCAN", "program": "dft", "energy_above_hull_meV_per_atom": 8, "magnetic_order": "none"}, "notes_on_the_results": {"notes": ["The free electrons' plasma energy is 4.86 eV (5.0 across c and 4.5 along c). The plasmon is given for light polarised across c, where the crystal conducts best. That polarisation's ε₁ first rises through zero at 7.77 eV, but with an ε₂ of 2.1 that is too damped to count as a plasmon. With such a loss a zero counts only if its width is under a fifth of its energy, and this one's width is 4.36 eV. That polarisation has no plasmon up to 24 eV. By axis, the lowest plasmons are: none under 8 eV (a zero at 7.77 eV is too damped) across c and 7.93 eV along c.", "For light polarised across c, the ε₂ of the transitions between bands is already over 1 at 0.3 eV, the lowest energy that is looked at, so no onset is given.", "The absorption of a small sphere of it in water has no strong, clear peak between 0.5 and 5 eV, but rises to 101 μm² per μm³ by 5 eV. The sphere's plasmon needs ε₁ near −3.5 and a small ε₂.", "From 7.78 eV to 7.93 eV, ε₁ is negative for one polarisation and positive for another. But to count as hyperbolic it has to be larger in size than ε₂ in both, and no such range is 0.05 eV wide. Within that stretch it comes nearest at 7.88 eV, where ε is 0.12 + 2.1i across c and −0.11 + 1.9i along c."]}, "run_times": {"this_property": ["r²SCAN single point with independent-particle optics (20 atoms, 256 k-points, 128-point k-mesh for the optics, 337 bands, k·p interpolation between the k-points): 12 min on 4 vCPUs (Intel Xeon)."]}}